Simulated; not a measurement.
{"formula": "VRh", "space_group": "Cmmm", "property": "surface energy and work function", "of": {"face": "(1 1 0)", "termination": "V, with Rh at 0.34 Å beneath it as cut"}, "method": {"name": "r²SCAN on a slab", "program": "dft", "known_error": "In our r²SCAN tests on four faces of Fe and Ni, work functions were 0.25 to 1.0 eV too low, and Fe's mean surface energy matched measurement; other magnets' are untested."}, "notes": ["The slab was started in the crystal's magnetic order, and no other was tried at the face.", "The surface stress is rough: in our test on one face of a metal, it went from 0.8 to 1.9 N/m with the mesh and the thickness.", "The moments are sizes, for each element's outermost atoms, however deep those lie. Each is within a sphere whose radius is about 0.4 of its atom's shortest bond, so a change in that bond at the face changes the value by that alone.", "The cut breaks 32.5 V–Rh (2.64 Å), 8.1 Rh–Rh (2.91 Å) and 8.1 V–V (2.36 Å) bonds per nm², for the two new faces together.", "The slab is bare and stoichiometric. A learned potential (PET-OMat) chose its cut and starting positions, from which r²SCAN relaxed it. A reconstruction may have been missed, and no other thickness was tried."], "caution": "The crystal's structure or ground state is in some doubt; see the notes after the results.", "values": {"surface_energy_J_per_m2": 2.43, "work_function_eV": 4.71, "tensile_surface_stress_averaged_over_directions_N_per_m": 2.2, "outer_atoms_move_out_from_slab_middle_A": {"V": -0.05}, "moment_within_spheres_of_topmost_atoms_μB": {"V": 1.43}, "their_moment_within_spheres_in_the_crystal_μB": {"V": 0.52}}, "structure": {"cell": {"a": 5.744, "b": 6.7, "c": 2.793}, "sites": [["V", "4g", 0.2054, 0, 0], ["Rh", "4j", 0, 0.2836, 0.5]], "relaxed_in": "r²SCAN", "starting_structure": "a calculated one from the Materials Project", "slab": {"atoms": 12, "thickness_A": 13.1, "surface_cell": {"a": 2.79, "b": 4.41, "gamma": 90.0}}}, "ground_state": {"method": "r²SCAN", "program": "dft", "energy_above_hull_meV_per_atom": 0, "magnetic_order": "antiferromagnetic", "kind_of_order_is_decided_in_this_method": false}, "notes_on_the_results": {"notes": ["Another cut of this face gives 2.45 J/m².", "The remaining notes are on the crystal's structure and ground state.", "The magnetic order is undecided, since the lowest states are too close to rank with confidence. DFT often gives a metal weak moments that the real one lacks, so this one's may not be real."]}, "run_times": {"this_property": ["The learned potential PET-OMat, first guess at the structure, which DFT may not use (4 atoms): 12 s on 4 vCPUs (Intel Xeon).", "The learned potential PET-OMat, screening and relaxations of candidate slabs, 3 runs (at most 96 atoms): from 29 s (1 face) to 85 s (12 faces) on 16 vCPUs, summing to 2.4 min.", "r²SCAN relaxation in a fixed cell, 6 runs (spin-polarised, cell with vacuum): from 91 s (12 atoms, 117 k-points, 4 steps) to 61 min (32 atoms, 52 k-points, 10 steps) on 16 vCPUs (AMD EPYC), summing to 81 min.", "r²SCAN single point, 11 runs (spin-polarised): from 70 s (4 atoms, 4,140 k-points) to 8.3 min (32 atoms, 100 k-points, cell with vacuum) on 16 vCPUs, summing to 38 min.", "Together these used 32 vCPU-hours.", "These runs were for 6 cuts of its faces together."]}}